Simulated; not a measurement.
{"formula": "La2VPt3Ge4", "space_group": "P-4m2", "property": "relaxed structure and formation energy", "method": {"name": "r²SCAN", "program": "dft", "known_error": "On magnetic metals in our tests, it missed measured formation enthalpies by 0.08 eV per atom and volumes by 2% on average. Its competing phases and elements may have used any of our builds. Put on one zero, their energies agreed within 0.13 meV per atom in nine of ten, but about one magnetic run in fifty ended in another state."}, "notes": ["A learned potential took the relaxation's first steps, and DFT finished it. No distortion of lower symmetry was looked for, except any that an order of spins or orbitals brings, so the crystal may be unstable against one.", "The values with spin–orbit coupling rest on a further run, with no atom moved and the spins started along c. All the others leave it out.", "The hull is built from a list of measured and predicted phases of these elements, in the same method. Most of those were relaxed by a learned potential and then loosely by DFT, which in a few left the potential's cell as it was.", "In our tests the cohesive energies of 22 transition metals missed by 0.4 eV per atom on average, and a compound carries its elements' errors in proportion.", "The states at the Fermi level are averaged over about 0.1 eV.", "A label such as Pt1 counts that element's sites, in the structure's order.", "Our list of phases has no other structure of this formula, so none was compared.", "r²SCAN can give a metal moments that are too large, or that the real one lacks, and can choose the wrong order."], "values": {"formation_energy_eV_per_atom": -0.957, "energy_above_hull_meV_per_atom": 12, "cohesive_energy_eV_per_atom": 5.47, "band_gap_eV": 0.0, "states_at_fermi_level_per_eV_per_atom": 0.27, "unenhanced_sommerfeld_coefficient_mJ_per_K2_per_mol_of_atoms": 0.65, "density_g_per_cm3": 10.23, "volume_Å3_per_atom": 19.55, "magnetic_order": "antiferromagnetic", "kind_of_order_is_decided_in_this_method": true, "net_moment_μB_per_formula_unit": 0.0, "formation_energy_with_spin_orbit_eV_per_atom": -0.948, "band_gap_with_spin_orbit_eV": 0.0, "states_at_fermi_level_with_spin_orbit_per_eV_per_atom": 0.3, "dimensions_of_bonding": 3, "is_polar": false, "nearest_neighbours_Å": {"Pt–Ge": 2.51, "V–Ge": 2.58, "La–Ge": 3.32}, "neighbours": {"La": "8 Ge (4 at 3.32 and 4 at 3.34 Å), 6 Pt (4 at 3.32 and 2 at 3.44 Å) and 2 V at 3.44 Å", "V": "4 Ge at 2.58 Å, 4 Pt at 3.06 Å and 4 La at 3.44 Å", "Pt1": "4 Ge at 2.58 Å, 4 V at 3.06 Å and 4 La at 3.44 Å", "Pt2": "5 Ge (4 at 2.51 and 1 at 2.54 Å) and 4 La at 3.32 Å", "Ge1 and Ge2": "4 Pt at 2.51 Å, 4 Ge at 3.06 Å and 4 La at 3.34 Å", "Ge3": "3 Pt (1 at 2.54 and 2 at 2.58 Å), 2 V at 2.58 Å and 4 La at 3.32 Å"}, "shortest_distances_of_other_pairs_Å": {"Pt–Pt": 3.98}, "lowest_mixture_of_other_formulas": [{"formula": "LaPt2Ge2", "space_group": "P2_1/c", "share_of_atoms": 0.5, "formation_energy_eV_per_atom": -1.045, "structure_is_from": "the Materials Project"}, {"formula": "LaPtGe", "space_group": "I4_1md", "share_of_atoms": 0.18, "formation_energy_eV_per_atom": -1.206, "structure_is_from": "the Materials Project"}, {"formula": "V5Ge3", "space_group": "I4/mcm", "share_of_atoms": 0.16, "formation_energy_eV_per_atom": -0.422, "structure_is_from": "the Materials Project"}, {"formula": "LaPtGe2", "space_group": "Cmcm", "share_of_atoms": 0.16, "formation_energy_eV_per_atom": -1.011, "structure_is_by_analogy": true}], "energy_above_that_mixture_meV_per_atom": 12}, "structure": {"cell": {"a": 4.332, "c": 10.418}, "sites": [["La", "2g", 0, 0.5, 0.256], ["V", "1a", 0, 0, 0], ["Pt", "1b", 0.5, 0.5, 0], ["Pt", "2g", 0, 0.5, 0.622], ["Ge", "1c", 0.5, 0.5, 0.5], ["Ge", "1d", 0, 0, 0.5], ["Ge", "2g", 0, 0.5, 0.8658]], "relaxed_in": "r²SCAN", "before_relaxation": {"source": "a calculated one from the Alexandria database", "space_group": "P-4m2", "cell": {"a": 4.324, "c": 10.574}, "sites": [["La", "2g", 0, 0.5, 0.2546], ["V", "1a", 0, 0, 0], ["Pt", "1b", 0.5, 0.5, 0], ["Pt", "2g", 0, 0.5, 0.6271], ["Ge", "1c", 0.5, 0.5, 0.5], ["Ge", "1d", 0, 0, 0.5], ["Ge", "2g", 0, 0.5, 0.868]]}}, "notes_on_the_results": {"notes": ["The formation energy is relative to double hcp La, bcc V, fcc Pt and diamond Ge.", "It has no gap, as the valence and conduction bands overlap, by at least 0.42 eV.", "With spin–orbit coupling it has no gap, as the valence and conduction bands overlap by at least 0.32 eV. Without it there is none, as they overlap by at least 0.42 eV. The two overlaps come from different k-points, so a change in them needn't all be the coupling's."]}, "run_times": {"relaxation_and_ground_state": ["The learned potential PET-OMat, first guess at the structure, which DFT may not use (10 atoms): 13 s on 4 vCPUs (AMD EPYC).", "r²SCAN single point, 7 runs (10 atoms): from 13 s (256 k-points, light settings) to 41 s (432 k-points, spin-polarised) on 4 vCPUs (AMD EPYC), summing to 3.1 min.", "r²SCAN single point, 10 runs (spin-polarised): from 20 s (20 atoms, 128 k-points, light settings) to 1.9 min (40 atoms, 108 k-points, light settings) on 16 vCPUs, summing to 7.0 min.", "r²SCAN relaxation, 2 runs (spin-polarised, 5 steps): 22 s (10 atoms, 196 k-points) and 43 s (20 atoms, 100 k-points) on 16 vCPUs (AMD EPYC).", "r²SCAN single point with band energies, 3 runs (20 atoms, 243 k-points, spin-polarised): from 53 s (bands at 14 k-points) to 69 s (bands at 60 k-points) on 16 vCPUs (AMD EPYC), summing to 2.9 min.", "r²SCAN single point with density of states (20 atoms, 75 k-points, 600-point k-mesh for the density of states, spin-polarised): 46 s on 16 vCPUs (AMD EPYC).", "r²SCAN+SOC single point with density of states (20 atoms, 75 k-points, 600-point k-mesh for the density of states): 1.8 min on 16 vCPUs (AMD EPYC).", "r²SCAN+SOC single point with band energies (20 atoms, 75 k-points, bands at 10 k-points): 57 s on 16 vCPUs (AMD EPYC).", "Together these used 4.1 vCPU-hours."]}}